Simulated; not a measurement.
{"formula": "Ag2CdSiTe2Se2", "space_group": "C2", "property": "point defect", "of": {"defect": "Se on Te's site"}, "method": {"name": "r²SCAN+rVV10 supercell at one k-point, searched from several starting structures in PBEsol, corrected for its size, and set against HSE06's band edges", "program": "VASP 6.6.1, with our DFT code for the band edges and the permittivity, and pydefect 0.10.1 for the correction"}, "notes": ["Charges from +2 to −2 were calculated, in a supercell of 48 atoms whose images lie 11.4 Å apart. There, at one mean-value k-point, away from Γ, VASP relaxed 15 defect structures with PBEsol, and then, with r²SCAN+rVV10, the best at each charge that the defect held. A relaxation stops, often at its first step in the second functional, once it is predicted to gain under 4 meV more in the first or 8 meV in the second, and that gain is counted. One that runs out of steps may have up to 50 meV left. The size correction (after Kumagai and Oba) uses a static permittivity of 10.2 to 11.5 by axis.", "An electron that might trap itself beside it wasn't sought. Only the nearest neighbours are listed, so longer bonds may be left out.", "The remaining notes are on the crystal's structure and ground state.", "r²SCAN+rVV10 puts Cu's and Ag's filled d levels too high, so such a compound's gap is typically 0.6 to 1.1 eV too narrow, and can close.", "With spin–orbit coupling a gap in r²SCAN+rVV10 is usually too narrow, so it needn't be nearer the real one than the gap without."], "caution": "Some of these results are doubtful; see the notes after them.", "structure": {"cell": {"a": 13.541, "b": 6.044, "c": 6.004, "beta": 114.75}, "sites": [["Ag", "4c", 0.2487, 0, 0.2842], ["Cd", "2a", 0, 0.533, 0], ["Si", "2b", 0, 0.051, 0.5], ["Te", "4c", 0.1277, 0.8039, 0.8387], ["Se", "4c", 0.1102, 0.253, 0.3738]], "relaxed_in": "r²SCAN+rVV10", "starting_structure": "a calculated one from the Open Quantum Materials Database"}, "values": {"host_band_gap_eV": 1.33, "stable_charges": [0], "transition_levels": [], "formation_energy_with_fermi_level_at_valence_band_top_eV": {"0": 0.07}, "formation_energy_with_fermi_level_in_mid_gap_eV": 0.07, "growth_for_these_energies": {"favours_the_defect": "most", "chemical_potentials_from_elements_at_0_K_eV": {"Se": -0.47, "Te": 0.0}, "in_equilibrium_with": ["the phases into which the crystal would decompose, in its place", "solid CdTe from the Materials Project", "solid SiSe₂ (structure by analogy)", "solid Cd₄SiSe₆ from the Materials Project"]}, "opposite_growth": {"chemical_potentials_from_elements_at_0_K_eV": {"Se": -0.6, "Te": 0.0}, "in_equilibrium_with": ["the phases into which the crystal would decompose, in its place", "solid Ag₂Te from the Materials Project", "solid SiSe₂ (structure by analogy)", "solid Ag₈SiTe₆ from Alexandria"], "adds_to_formation_energy_eV": 0.14}}, "ground_state": {"method": "r²SCAN+rVV10", "program": "our DFT code", "energy_above_hull_meV_per_atom": 60, "magnetic_order": "none"}, "notes_on_the_results": {"notes": ["Aligned by the mean electrostatic potential, HSE06's valence-band top lies 0.34 eV below r²SCAN+rVV10's, and its conduction-band bottom 0.20 eV above r²SCAN+rVV10's, whose gap is 0.79 eV with the supercell's settings. These values leave out spin–orbit coupling, which narrows the ground state's gap by 0.11 eV. Unless it is said below, a deep level stays put while those edges move, so its depth changes by that edge's shift.", "The defect is neutral at every Fermi level, with no level in the gap.", "At a charge of 0, it has 1 Si at 2.32 Å, 2 Ag at 2.64 to 2.69 Å and 1 Cd at 2.70 Å, where Te had 1 Si at 2.53 Å, 2 Ag at 2.75 to 2.78 Å and 1 Cd at 2.83 Å.", "These energies put the crystal 60 meV per atom above its competing phases of other formulas, so it is taken as level with them, which narrows the chemical potentials' range or fixes them.", "No growth is in equilibrium with so unstable a crystal. Its own atoms' chemical potentials are on average 0.06 eV higher than those that are used, and one element's may be many times that, which would shift the formation energies, but not the levels."], "on_the_method": {"known_error": "This sort of defect wasn't checked systematically, but donors' levels deeper than 0.1 eV were 0.4 eV from measured ones on average, and anion vacancies' 0.6 eV; formation energies were 0.5 eV off for Schottky and Frenkel pairs, nearly all in halides, and a like calculation of neutral oxygen vacancies was 0.8 eV off."}}, "run_times": {"this_property": ["Our DFT code, r²SCAN single point, 2 runs (8 atoms): 10 s (48 k-points) and 22 s (200 k-points) on 4 vCPUs.", "Our DFT code, r²SCAN single point with band energies, 3 runs (8 atoms, 96 k-points): from 16 s (bands at 17 k-points) to 44 s (bands at 180 k-points) on 4 vCPUs, summing to 96 s.", "Our DFT code, HSE06 single point with band energies (8 atoms, 75 k-points, bands at 2 k-points): 2.4 min on 16 vCPUs (AMD EPYC).", "Our DFT code, HSE06 single point (8 atoms, 75 k-points): 1.8 min on 16 vCPUs (AMD EPYC).", "Our DFT code, r²SCAN single point with band energies (8 atoms, 100 k-points, bands at 4 k-points): 16 s on 4 vCPUs (AMD EPYC).", "Our DFT code, r²SCAN DFPT Γ-point phonons, permittivity and Born charges with their ground state (8 atoms, 96 k-points, 648-point k-mesh for the density and further k-points of its own for the field's response): 3.2 min on 16 vCPUs (AMD EPYC).", "pydefect, finite-size charge corrections, 12 runs: 2 s each on 4 vCPUs (AMD EPYC), summing to 24 s.", "Its runs, timed or not, include those on the perfect crystal, and any on an element, but not those behind its hull of competing phases."]}}